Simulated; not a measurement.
{"formula": "Eu4P2I3", "space_group": "P-3m1", "property": "Mössbauer parameters", "of": {"nucleus": "151Eu"}, "method": {"name": "r²SCAN+rVV10", "program": "dft", "known_error": "In our tests its isomer shifts missed 26 measured ones by 1.3 mm/s on average, of a range of 14."}, "notes": ["The parameters are for atoms at rest. Velocities are for the γ ray of 21.54 keV. The coupling is eQVzz, for the ground level's tabulated quadrupole moment Q of +903 mb (Stone, IAEA, INDC(NDS)-0833, 2021). A site's number counts its element's sites in the structure's order.", "The isomer shift is against EuF₃, from the density at the nucleus by a straight line that is fitted to the measured shifts of 26 sites. It spreads the shifts of Eu(II) about half as widely again as they are measured. For Eu(III) it has held only in oxides and a fluoride. Beside Cl and Br, r²SCAN left that ion partly divalent, and its shift 4 mm/s too low. We haven't compared this nucleus's calculated couplings with measured ones.", "Spin–orbit coupling is left out, which can move the gradients at and beside Eu and I. In our tests it moved some heavy elements' by next to nothing, and Bi's in Bi₂Se₃ by over half.", "The gradients are those of the magnetic state, whose order, uneven filling of the orbitals or slight distortion can give a site a gradient or an asymmetry that the structure's symmetry forbids.", "In a metal, Eu that is really trivalent or of intermediate valence can come out too nearly divalent, with a shift that is several mm/s too low.", "The remaining notes are on the crystal's structure and ground state.", "r²SCAN can make the volume of a compound of divalent Eu 5% too small."], "caution": "The crystal's structure or ground state is in some doubt; see the notes after the results.", "values": {"sites": {"Eu1": {"isomer_shift_mm_per_s": -8.2, "quadrupole_coupling_mm_per_s": 0.19, "Vzz_1e21_V_per_m2": 0.154, "asymmetry": 0, "Vzz_axis": "along c"}, "Eu2": {"isomer_shift_mm_per_s": -8.6, "quadrupole_coupling_mm_per_s": 9.22, "Vzz_1e21_V_per_m2": 7.34, "asymmetry": 0, "Vzz_axis": "along c"}}, "mean_isomer_shift_mm_per_s": -8.4}, "structure": {"cell": {"a": 4.339, "c": 18.265}, "sites": [["Eu", "2c", 0, 0, 0.2981], ["Eu", "2d", "1/3", "2/3", 0.1266], ["P", "2d", "1/3", "2/3", 0.7943], ["I", "1a", 0, 0, 0], ["I", "2d", "1/3", "2/3", 0.4068]], "relaxed_in": "r²SCAN+rVV10", "starting_structure": "a guess, made by putting other elements into another crystal's structure, and relaxing or resizing it with learned potentials"}, "ground_state": {"method": "r²SCAN+rVV10", "program": "dft", "energy_above_hull_meV_per_atom": 0, "magnetic_order": "ferromagnetic", "kind_of_order_is_decided_in_this_method": false}, "notes_on_the_results": {"notes": ["No hyperfine field is given, since in our tests at Eu and Gd its contact part was 3 to 8 times the whole measured field.", "The remaining notes are on the crystal's structure and ground state.", "The magnetic order is undecided, since the lowest states are too close to rank with confidence.", "r²SCAN puts europium's filled 4f states too high, which often closes a gap, and then makes its magnetic order unreliable. In that functional the crystal's electrons nearly fill whole bands, so the real one may well be a semiconductor.", "Spin–orbit coupling takes the ground state's density of states at the Fermi level from 1.32 to 2.37 per eV per atom. So large a change may come from a sharp peak, and is then unreliable.", "r²SCAN+rVV10 can choose the wrong magnetic order in a metal."]}, "run_times": {"this_property": ["r²SCAN+rVV10 single point with electric field gradients, 2 runs (9 atoms, spin-polarised): 2.0 min (900 k-points) and 3.9 min (1,815 k-points) on 16 vCPUs (Intel Xeon)."]}}